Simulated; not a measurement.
{"material": "amorphous La₂O₃", "defect": "Ru in place of La", "method": "These results are calculated by density functional theory, in the hybrid HSE06 unless a key names another functional. The film is modelled by 6 periodic cells, with no surface, which were chosen from 9 for a low energy and a wide gap. First the learned potential PET-MAD-S 1.6 quenched them from the melt at about 400 K/ps, with springs to keep hot anions from pairing. r²SCAN then aged each by keeping whichever of over 100 local disturbances lowered it, and r²SCAN+rVV10 relaxed it to zero stress. Plain r²SCAN then relaxed its atoms once more. Each site is a random La atom of a cell. The film only relaxes about the defect, and isn't melted or annealed with it, so an impurity that was there during growth may be bonded otherwise. Our plane-wave PAW DFT code relaxed each charge at fixed volume and spin, first in r²SCAN (500 eV) from distorted starts and from the neighbouring charges' structures, and then in HSE06 (450 eV) from the best of those, at Γ. Spin–orbit coupling and zero-point motion are left out. Charged cells have Kumagai and Oba's correction, and vertical levels that of Gake et al., both in our own code, with the film's dielectric constants from perturbation theory in r²SCAN, at Γ in one to three of its cells.", "known_error": "In our tests, mostly on vacancies, H and main-group guests in oxides and nitrides, a site's thermodynamic level in HSE06 moved by 0.05 eV in VASP at the same structures (root mean square), by 0.2 in a cell four times as large, and by 0.2 with 60% more starts, which moved a mean of six sites by 0.1. Most hardly moved, and a few by 1 eV or more. Those starts moved HSE06's vertical levels by 0.4 eV, and formation energies in both HSE06 and r²SCAN by 0.2, apart from two sites in Si₃N₄. Where we compared them, HSE06's gaps of such cells lay from about 1.5 eV under measured ones (SiO₂ and AlN) to about 1 over (Nb₂O₅), so whether a level near an edge is in a real film's gap isn't settled.", "check_against_measurements": "In HSE06, eleven vertical levels in amorphous oxides were 0.9 eV from measured absorption, photoemission and detrapping energies (root mean square), which misses our bar of 0.6, though an absorption also has the attraction that these leave out. The error in a change was 1.2 eV, against 2.1 for predicting none. HSE06's thermodynamic levels in two silicate glasses failed against redox potentials in melts: under 80% of pairs were in order, and changes were worse than predicting none. A melt compensates each charge and these cells don't, and the errors follow the defect's charge, by about 1 eV for each unit.", "definitions": "A level is the Fermi level at which two relaxed charges are equal in energy, whatever barrier lies between them. A vertical level keeps the atoms of its first charge, and has no attraction between electron and hole. Each method's edges are its own highest filled and lowest empty levels of the same cell with nothing added. They can be tail states, and they and the film's own traps can lie on the miscoordinated atoms that a fast quench leaves. U is the level at which a charge gains an electron less that at which it loses one. It is given only at sites where every carrier is on or beside the defect, and the spin on the Ru changes in both steps with no bond between anions made or broken, so its mean needn't be the difference of the mean levels. A carrier counts as spread if under about half of it lies in a sphere of 15 atoms' volume. So small a cell can't hold a shallow, hydrogen-like state. A state with no unpaired electron is spin-restricted. Each method has its own state of each charge, which is the lowest that it found, except that one with a spread carrier has to be 0.7 eV lower to count, and one with a carrier trapped elsewhere 0.5 eV. Charges that weren't tried can be lower, as the film itself can trap further carriers. A bond is any contact within 0.45 Å of the covalent radii's sum that no third atom bridges at over 80°. Formation energies have the Fermi level at the method's own valence edge, and exchange atoms with hcp Ru and double hcp La. They leave out what the glass itself gained, where undoing the defect shows a gain. If the Ru held all the change, its formal valence would be the charge plus 3. An atom's spin or share is that in its Voronoi cell.", "charges_tried": ["+3", "+2", "+1", "0", "−1"], "site": "5 of 6", "place_angstrom": [0.98, 8.54, 7.6], "bonds_of_the_La_that_was_there_in_r2scan": "O at 2.26, O at 2.31, O at 2.32, O at 2.36, O at 2.54 Å", "the_host_cells_atoms_by_number_of_bonds_in_r2scan": {"La": {"5": 8, "6": 17, "7": 15, "8": 2}, "O": {"3": 3, "4": 47, "5": 12, "6": 1}}, "structure_before_relaxing_made_from_the_r2scan_host": {"lattice_angstrom": [[12.421, 0.421, 0.186], [0.425, 12.312, 0.241], [0.185, 0.238, 12.143]], "positions_angstrom": {"La1": [4.16, 7.69, 5.84], "La2": [9.65, 11.9, 9.86], "La3": [10.95, 7.91, 4.19], "La4": [7.41, 8.99, 4.88], "La5": [1.46, 9.87, 4.12], "La6": [1.62, 6.64, 2.17], "La7": [3.49, 9.17, 10.96], "La8": [10.35, 8.55, 9.67], "La9": [2.48, 11.75, 0.96], "La10": [3.89, 10.97, 7.68], "La11": [0.43, 1.17, 6.45], "La12": [2.88, 1.97, 9.9], "La13": [11.09, 0.85, 3.43], "La14": [5.96, 11.67, 10.76], "La15": [8.38, 11.49, 2.75], "La16": [4.83, 6.02, 12.04], "La17": [8.47, 5.75, 6.68], "La18": [6.52, 2.39, 9.13], "La19": [6.88, 8.6, 8.55], "La20": [10.77, 6.17, 0.32], "La21": [4.8, 8.68, 2.32], "La22": [4.47, 5.54, 8.35], "La23": [11.04, 4.44, 4.1], "La24": [4.81, 12.5, 3.65], "La25": [1.34, 4.95, 6.2], "La26": [11.62, 10.38, 1.04], "La27": [1.58, 5.58, 10.2], "La28": [1.01, 11.6, 9.94], "La29": [7.2, 2.44, 3.92], "La30": [7.65, 8.65, 12.23], "La31": [7.83, 6.08, 2.73], "La32": [10.48, 10.85, 6.29], "La33": [9.29, 2.31, 6.63], "La34": [1.57, 3.12, 1.08], "La35": [8.09, 5.39, 10.48], "La36": [11.13, 4.41, 8.86], "La37": [4.08, 2.4, 6.28], "La38": [5.24, 2.47, 0.69], "La39": [7.07, 12.0, 6.69], "La40": [11.02, 2.14, 12.18], "La41": [4.62, 4.96, 3.65], "O42": [3.0, 7.71, 3.79], "O43": [6.21, 4.19, 10.94], "O44": [0.93, 1.55, 11.61], "O45": [8.65, 6.51, 12.48], "O46": [6.22, 6.57, 7.38], "O47": [10.91, 5.13, 6.61], "O48": [0.17, 11.58, 5.33], "O49": [8.94, 6.93, 8.77], "O50": [10.26, 6.12, 2.58], "O51": [5.58, 9.43, 6.55], "O52": [8.47, 3.92, 8.38], "O53": [4.4, 3.28, 8.46], "O54": [2.92, 3.92, 11.28], "O55": [3.86, 4.99, 5.91], "O56": [12.84, 6.0, 4.26], "O57": [6.54, 7.21, 10.6], "O58": [2.16, 9.82, 9.03], "O59": [6.74, 2.1, 6.32], "O60": [6.37, 0.97, 2.03], "O61": [1.81, 2.81, 5.64], "O62": [5.86, 7.16, 4.21], "O63": [1.36, 10.24, 11.85], "O64": [5.23, 9.75, 0.22], "O65": [5.13, 9.86, 9.39], "O66": [8.86, 0.67, 4.42], "O67": [4.46, 12.48, 5.9], "O68": [12.52, 8.84, 2.68], "O69": [11.47, 10.37, 8.65], "O70": [3.43, 11.86, 10.85], "O71": [0.65, 5.27, 0.39], "O72": [5.96, 6.87, 1.39], "O73": [3.56, 6.82, 10.21], "O74": [2.58, 9.47, 6.21], "O75": [9.76, 10.01, 4.17], "O76": [1.96, 0.55, 8.1], "O77": [4.83, 2.62, 4.08], "O78": [1.05, 4.01, 8.54], "O79": [11.15, 2.11, 8.19], "O80": [6.52, 4.14, 2.39], "O81": [6.75, 11.35, 4.43], "O82": [8.04, 13.15, 10.68], "O83": [10.39, 4.28, 11.19], "O84": [0.61, 11.32, 2.32], "O85": [4.95, 1.61, 10.93], "O86": [12.11, 9.07, 5.85], "O87": [11.63, 2.87, 2.13], "O88": [8.2, 9.97, 10.22], "O89": [8.64, 4.17, 4.69], "O90": [7.45, 9.22, 2.36], "O91": [10.29, 12.47, 1.75], "O92": [10.29, 8.6, -0.15], "O93": [3.28, 4.7, 1.86], "O94": [2.38, 6.64, 7.57], "O95": [11.16, 2.42, 5.19], "O96": [3.21, 1.4, 1.52], "O97": [11.44, 12.35, 11.29], "O98": [5.79, 12.6, 8.54], "O99": [9.22, 12.53, 7.67], "O100": [3.27, 7.61, 0.82], "O101": [3.46, 10.71, 2.91], "O102": [8.82, 7.14, 4.86], "O103": [11.84, 6.82, 9.96], "O104": [8.43, 9.8, 6.94], "Ru105": [0.98, 8.54, 7.6]}}, "gap_in_hse06_ev": 4.7, "gap_in_r2scan_ev": 3.69, "levels": [{"charges": "+3/+2", "above_valence_edge_in_hse06_ev": 0.87, "below_conduction_edge_in_hse06_ev": 3.83, "above_valence_edge_in_r2scan_ev": 0.38}, {"charges": "+2/+1", "above_valence_edge_in_hse06_ev": 2.02, "below_conduction_edge_in_hse06_ev": 2.68, "above_valence_edge_in_r2scan_ev": 1.55}, {"charges": "+1/0", "above_valence_edge_in_hse06_ev": 2.22, "below_conduction_edge_in_hse06_ev": 2.48, "above_valence_edge_in_r2scan_ev": 1.48}, {"charges": "0/−1", "above_valence_edge_in_hse06_ev": 3.26, "below_conduction_edge_in_hse06_ev": 1.44, "above_valence_edge_in_r2scan_ev": 2.6}], "vertical_levels": [{"from_charge": "+3", "to_charge": "+2", "above_valence_edge_in_hse06_ev": 2.15, "below_conduction_edge_in_hse06_ev": 2.54}, {"from_charge": "+2", "to_charge": "+3", "above_valence_edge_in_hse06_ev": -0.26, "below_conduction_edge_in_hse06_ev": 4.96, "notes_on_hse06": ["Here it lies within the valence band."]}, {"from_charge": "+2", "to_charge": "+1", "above_valence_edge_in_hse06_ev": 3.0, "below_conduction_edge_in_hse06_ev": 1.69}, {"from_charge": "+1", "to_charge": "+2", "above_valence_edge_in_hse06_ev": 1.05, "below_conduction_edge_in_hse06_ev": 3.64}, {"from_charge": "+1", "to_charge": "0", "above_valence_edge_in_hse06_ev": 3.9, "below_conduction_edge_in_hse06_ev": 0.79}, {"from_charge": "0", "to_charge": "+1", "above_valence_edge_in_hse06_ev": 0.82, "below_conduction_edge_in_hse06_ev": 3.88}, {"from_charge": "0", "to_charge": "−1", "above_valence_edge_in_hse06_ev": 4.22, "below_conduction_edge_in_hse06_ev": 0.47}, {"from_charge": "−1", "to_charge": "0", "above_valence_edge_in_hse06_ev": 2.22, "below_conduction_edge_in_hse06_ev": 2.48}], "u_by_charge_in_hse06_ev": {"+2": 1.15, "+1": 0.2, "0": 1.04}, "states_in_hse06": [{"charge": "+3", "unpaired_electrons": 2, "carriers": "on or beside the defect", "lowest_of_the_charges_tried_at_fermi_levels": "below 0.87 eV", "formation_energy_in_r2scan_ev": 2.91, "correction_included_in_hse06_ev": 0.3, "bonds_of_the_added_Ru": "O at 1.75, O at 1.80, O at 1.81, O at 1.91, O at 1.93 Å", "atoms_with_most_spin": [{"atom": "Ru105", "spin": 1.26}, {"atom": "O86", "spin": 0.25, "from_the_added_atom_angstrom": 1.9, "bonds": "Ru at 1.91, La at 2.52, La at 2.56, La at 2.98 Å"}, {"atom": "O58", "spin": 0.17, "from_the_added_atom_angstrom": 1.9, "bonds": "Ru at 1.93, La at 2.44, La at 2.51, La at 2.56 Å"}, {"atom": "O94", "spin": 0.14, "from_the_added_atom_angstrom": 1.7, "bonds": "Ru at 1.75, La at 2.79, La at 2.89, La at 3.06 Å"}], "other_minima": [{"uncorrected_energy_over_this_in_hse06_ev": -0.04, "unpaired_electrons": 4, "carriers": "some trapped elsewhere in the film"}], "unpaired_electrons_tried_in_either_method": [0, 2, 4], "starts": {"HSE06": 2, "r²SCAN": 17}, "largest_force_ev_per_angstrom": 0.011, "relaxed_positions_of_atoms_that_moved_over_0.15_angstrom": {"La1": [4.23, 7.82, 5.67], "La2": [9.53, 11.55, 9.99], "La5": [1.47, 9.96, 3.88], "La7": [3.29, 9.12, 10.82], "La8": [10.78, 8.15, 9.58], "La9": [2.62, 11.7, 0.8], "La11": [0.68, 1.13, 6.17], "La14": [5.82, 11.6, 10.68], "La17": [8.6, 5.74, 6.76], "La20": [10.77, 5.33, 0.6], "La21": [4.76, 8.73, 2.14], "La22": [4.7, 5.55, 8.38], "La25": [1.17, 5.12, 6.36], "La26": [11.65, 10.39, 0.88], "La27": [1.57, 5.63, 10.44], "La28": [1.01, 11.8, 9.8], "La29": [7.2, 2.44, 4.12], "La30": [7.88, 8.63, 12.14], "La31": [7.72, 6.19, 2.76], "La32": [10.45, 10.92, 6.15], "La33": [9.47, 2.2, 6.7], "La36": [11.28, 4.13, 8.97], "La37": [3.98, 2.16, 6.49], "La39": [7.22, 11.96, 6.81], "La40": [11.04, 1.94, 12.17], "La41": [4.47, 4.79, 3.86], "O42": [2.98, 7.93, 3.7], "O43": [6.35, 4.14, 11.0], "O45": [8.87, 6.54, 12.41], "O46": [6.36, 6.59, 7.28], "O47": [11.08, 5.09, 6.79], "O48": [0.13, 11.52, 5.13], "O50": [10.18, 6.08, 2.72], "O52": [8.61, 3.89, 8.42], "O55": [3.57, 5.64, 6.29], "O56": [12.76, 6.14, 4.37], "O58": [1.94, 9.8, 8.76], "O59": [6.91, 1.99, 6.48], "O60": [6.41, 1.09, 2.14], "O61": [1.89, 3.08, 5.74], "O62": [5.82, 7.28, 4.11], "O63": [1.34, 10.27, 11.68], "O64": [4.55, 10.07, 0.21], "O65": [4.95, 9.77, 9.35], "O66": [9.01, 0.61, 4.5], "O67": [3.67, 12.49, 5.74], "O69": [11.89, 10.4, 8.27], "O70": [3.28, 11.93, 10.56], "O71": [0.66, 5.2, 0.57], "O72": [6.08, 7.0, 1.22], "O73": [3.55, 6.77, 9.98], "O74": [2.22, 9.39, 6.29], "O76": [2.02, 0.78, 8.02], "O77": [4.84, 2.59, 4.39], "O78": [1.17, 4.22, 8.7], "O79": [11.47, 2.0, 8.09], "O80": [6.44, 4.28, 2.77], "O81": [6.75, 11.5, 4.57], "O82": [7.98, 12.97, 10.56], "O83": [10.22, 3.87, 11.22], "O84": [0.66, 11.41, 2.14], "O86": [12.15, 9.01, 6.06], "O87": [11.53, 3.09, 2.02], "O88": [7.72, 10.06, 10.25], "O89": [8.77, 4.02, 4.99], "O90": [7.35, 9.43, 2.16], "O92": [10.12, 9.18, -0.72], "O93": [3.21, 4.68, 2.09], "O94": [0.8, 7.41, 8.07], "O95": [11.3, 2.39, 5.13], "O98": [5.57, 12.6, 8.35], "O99": [9.4, 12.37, 7.75], "O100": [3.23, 7.48, 0.66], "O103": [11.61, 6.32, 10.46], "Ru105": [0.84, 9.01, 7.38]}}, {"charge": "+2", "unpaired_electrons": 3, "carriers": "on or beside the defect", "lowest_of_the_charges_tried_at_fermi_levels": "above 0.87 eV and below 2.02 eV", "formation_energy_in_r2scan_ev": 3.29, "correction_included_in_hse06_ev": 0.07, "bonds_of_the_added_Ru": "O at 1.82, O at 1.91, O at 1.93, O at 1.93, O at 1.95 Å", "atoms_with_most_spin": [{"atom": "Ru105", "spin": 1.98}, {"atom": "O94", "spin": 0.26, "from_the_added_atom_angstrom": 1.8, "bonds": "Ru at 1.82, La at 2.60, La at 2.90, La at 3.02 Å"}, {"atom": "O86", "spin": 0.2, "from_the_added_atom_angstrom": 1.9, "bonds": "Ru at 1.93, La at 2.48, La at 2.52, La at 2.82 Å"}, {"atom": "O69", "spin": 0.18, "from_the_added_atom_angstrom": 1.9, "bonds": "Ru at 1.95, La at 2.48, La at 2.54, La at 2.91 Å"}], "unpaired_electrons_tried_in_either_method": [1, 3], "starts": {"HSE06": 1, "r²SCAN": 15}, "largest_force_ev_per_angstrom": 0.041, "relaxed_positions_of_atoms_that_moved_over_0.15_angstrom": {"La1": [4.23, 7.8, 5.66], "La2": [9.57, 11.5, 9.96], "La5": [1.5, 9.92, 3.94], "La7": [3.24, 9.13, 10.78], "La8": [10.84, 8.14, 9.55], "La9": [2.61, 11.67, 0.81], "La11": [0.69, 1.16, 6.18], "La14": [5.8, 11.59, 10.64], "La16": [4.91, 6.08, 11.91], "La17": [8.62, 5.74, 6.75], "La20": [10.76, 5.31, 0.6], "La21": [4.76, 8.72, 2.1], "La22": [4.71, 5.55, 8.37], "La25": [1.15, 5.17, 6.38], "La27": [1.55, 5.64, 10.42], "La28": [0.99, 11.86, 9.8], "La29": [7.2, 2.45, 4.13], "La30": [7.93, 8.64, 12.13], "La31": [7.7, 6.19, 2.75], "La33": [9.48, 2.19, 6.7], "La36": [11.29, 4.11, 8.99], "La37": [3.96, 2.16, 6.51], "La39": [7.22, 11.96, 6.81], "La40": [11.02, 1.93, 12.19], "La41": [4.44, 4.78, 3.87], "O42": [3.01, 7.87, 3.64], "O43": [6.37, 4.12, 11.02], "O45": [8.87, 6.53, 12.4], "O46": [6.36, 6.58, 7.24], "O47": [11.09, 5.07, 6.81], "O50": [10.17, 6.06, 2.72], "O52": [8.63, 3.88, 8.43], "O53": [4.56, 3.29, 8.47], "O54": [3.01, 4.0, 11.4], "O55": [3.58, 5.62, 6.29], "O56": [12.75, 6.14, 4.37], "O57": [6.51, 7.05, 10.44], "O58": [1.86, 9.95, 8.69], "O59": [6.92, 2.0, 6.49], "O60": [6.42, 1.1, 2.14], "O61": [1.88, 3.12, 5.75], "O62": [5.86, 7.3, 4.06], "O63": [1.34, 10.29, 11.68], "O64": [4.51, 10.06, 0.18], "O65": [4.92, 9.77, 9.32], "O67": [3.62, 12.5, 5.71], "O69": [11.62, 10.18, 8.37], "O70": [3.26, 11.97, 10.59], "O71": [0.65, 5.18, 0.56], "O72": [6.08, 7.0, 1.17], "O73": [3.54, 6.78, 9.94], "O74": [2.37, 9.25, 6.25], "O76": [2.06, 0.83, 8.01], "O77": [4.83, 2.58, 4.41], "O78": [1.18, 4.21, 8.7], "O79": [11.5, 1.96, 8.12], "O80": [6.43, 4.29, 2.78], "O81": [6.74, 11.51, 4.57], "O82": [7.97, 12.92, 10.51], "O83": [10.19, 3.84, 11.23], "O84": [0.67, 11.39, 2.18], "O87": [11.53, 3.07, 2.04], "O88": [7.7, 10.04, 10.24], "O89": [8.78, 4.02, 4.99], "O90": [7.36, 9.45, 2.13], "O92": [10.11, 9.18, -0.67], "O93": [3.19, 4.66, 2.1], "O94": [0.68, 7.43, 8.14], "O95": [11.3, 2.39, 5.14], "O98": [5.56, 12.58, 8.32], "O99": [9.4, 12.37, 7.74], "O100": [3.22, 7.46, 0.61], "O103": [11.6, 6.23, 10.47], "Ru105": [0.81, 9.06, 7.34]}}, {"charge": "+1", "unpaired_electrons": 2, "carriers": "on or beside the defect", "lowest_of_the_charges_tried_at_fermi_levels": "above 2.02 eV and below 2.22 eV", "formation_energy_in_r2scan_ev": 4.84, "correction_included_in_hse06_ev": -0.03, "bonds_of_the_added_Ru": "O at 1.83, O at 1.94, O at 2.00, O at 2.04, O at 2.05 Å", "atoms_with_most_spin": [{"atom": "Ru105", "spin": 1.43}, {"atom": "O94", "spin": 0.26, "from_the_added_atom_angstrom": 1.8, "bonds": "Ru at 1.83, La at 2.52, La at 2.85, La at 2.98 Å"}], "other_minima": [{"uncorrected_energy_over_this_in_hse06_ev": 0.12, "unpaired_electrons": 4}], "unpaired_electrons_tried_in_either_method": [0, 2, 4], "starts": {"HSE06": 2, "r²SCAN": 20}, "largest_force_ev_per_angstrom": 0.013, "relaxed_positions_of_atoms_that_moved_over_0.15_angstrom": {"La1": [4.2, 7.84, 5.67], "La2": [9.59, 11.49, 9.94], "La7": [3.27, 9.13, 10.77], "La8": [10.85, 8.16, 9.55], "La9": [2.6, 11.67, 0.82], "La11": [0.68, 1.17, 6.18], "La14": [5.81, 11.6, 10.64], "La16": [4.91, 6.08, 11.93], "La17": [8.61, 5.75, 6.75], "La20": [10.76, 5.3, 0.59], "La21": [4.76, 8.73, 2.11], "La22": [4.7, 5.54, 8.37], "La25": [1.12, 5.21, 6.38], "La27": [1.54, 5.65, 10.4], "La28": [0.99, 11.74, 9.76], "La29": [7.19, 2.47, 4.12], "La30": [7.93, 8.64, 12.13], "La31": [7.72, 6.2, 2.75], "La33": [9.46, 2.2, 6.68], "La36": [11.26, 4.12, 8.98], "La37": [3.95, 2.18, 6.49], "La39": [7.24, 11.96, 6.81], "La40": [11.04, 1.92, 12.18], "La41": [4.45, 4.84, 3.85], "O42": [3.01, 7.85, 3.64], "O43": [6.36, 4.14, 11.0], "O45": [8.86, 6.52, 12.41], "O46": [6.37, 6.56, 7.27], "O47": [11.09, 5.09, 6.78], "O48": [0.13, 11.52, 5.19], "O50": [10.16, 6.05, 2.71], "O52": [8.62, 3.89, 8.42], "O55": [3.56, 5.65, 6.3], "O57": [6.54, 7.09, 10.48], "O58": [1.99, 9.88, 8.76], "O59": [6.92, 2.0, 6.49], "O60": [6.39, 1.11, 2.13], "O61": [1.86, 3.13, 5.78], "O62": [5.85, 7.3, 4.08], "O63": [1.34, 10.26, 11.69], "O64": [4.55, 10.07, 0.19], "O65": [4.96, 9.78, 9.32], "O67": [3.61, 12.54, 5.71], "O69": [11.63, 10.2, 8.46], "O70": [3.26, 11.97, 10.6], "O71": [0.64, 5.19, 0.54], "O72": [6.08, 7.01, 1.19], "O73": [3.55, 6.77, 9.96], "O74": [2.4, 9.35, 6.22], "O76": [2.02, 0.78, 8.02], "O77": [4.81, 2.63, 4.4], "O78": [1.16, 4.2, 8.7], "O79": [11.46, 1.99, 8.1], "O80": [6.43, 4.31, 2.76], "O81": [6.72, 11.52, 4.57], "O82": [7.98, 12.93, 10.47], "O83": [10.18, 3.82, 11.23], "O84": [0.65, 11.39, 2.17], "O87": [11.52, 3.07, 2.03], "O88": [7.72, 10.04, 10.25], "O89": [8.77, 4.04, 4.98], "O90": [7.37, 9.44, 2.16], "O92": [10.1, 9.17, -0.64], "O93": [3.24, 4.67, 2.05], "O94": [0.61, 7.37, 8.16], "O95": [11.29, 2.39, 5.12], "O98": [5.57, 12.6, 8.32], "O99": [9.42, 12.37, 7.71], "O100": [3.23, 7.47, 0.63], "O103": [11.58, 6.22, 10.48], "Ru105": [0.86, 9.0, 7.36]}}, {"charge": "0", "unpaired_electrons": 3, "carriers": "on or beside the defect", "lowest_of_the_charges_tried_at_fermi_levels": "above 2.22 eV and below 3.26 eV", "formation_energy_in_r2scan_ev": 6.32, "bonds_of_the_added_Ru": "O at 1.94, O at 1.95, O at 1.96, O at 1.96 Å", "atoms_with_most_spin": [{"atom": "Ru105", "spin": 2.26}, {"atom": "O86", "spin": 0.19, "from_the_added_atom_angstrom": 2.0, "bonds": "Ru at 1.96, La at 2.43, La at 2.61, La at 2.83 Å"}, {"atom": "O94", "spin": 0.18, "from_the_added_atom_angstrom": 2.0, "bonds": "Ru at 1.95, La at 2.45, La at 2.67, La at 2.72 Å"}, {"atom": "O74", "spin": 0.17, "from_the_added_atom_angstrom": 2.0, "bonds": "Ru at 1.96, La at 2.40, La at 2.43, La at 2.48 Å"}], "unpaired_electrons_tried_in_either_method": [1, 3, 5], "starts": {"HSE06": 1, "r²SCAN": 17}, "largest_force_ev_per_angstrom": 0.015, "relaxed_positions_of_atoms_that_moved_over_0.15_angstrom": {"La1": [4.21, 7.86, 5.71], "La2": [9.57, 11.52, 9.99], "La5": [1.48, 9.95, 3.95], "La7": [3.35, 9.09, 10.8], "La8": [10.93, 8.17, 9.55], "La9": [2.58, 11.68, 0.76], "La11": [0.63, 1.17, 6.2], "La12": [2.74, 2.01, 9.87], "La14": [5.8, 11.6, 10.64], "La17": [8.62, 5.76, 6.77], "La20": [10.77, 5.27, 0.61], "La21": [4.79, 8.75, 2.15], "La22": [4.7, 5.53, 8.39], "La25": [1.11, 5.26, 6.42], "La27": [1.51, 5.63, 10.36], "La28": [0.87, 11.39, 9.65], "La29": [7.16, 2.52, 4.07], "La30": [7.95, 8.63, 12.15], "La31": [7.77, 6.24, 2.77], "La32": [10.63, 10.73, 6.48], "La33": [9.41, 2.22, 6.65], "La36": [11.22, 4.12, 8.99], "La37": [3.96, 2.29, 6.41], "La39": [7.22, 11.97, 6.79], "La40": [11.11, 1.89, 12.2], "La41": [4.5, 4.96, 3.8], "O42": [3.05, 7.83, 3.66], "O45": [8.84, 6.47, 12.46], "O46": [6.39, 6.57, 7.33], "O47": [11.08, 5.1, 6.76], "O48": [0.06, 11.51, 5.17], "O49": [9.05, 7.02, 8.81], "O50": [10.22, 6.1, 2.74], "O55": [3.61, 5.6, 6.29], "O58": [2.1, 9.53, 8.72], "O59": [6.84, 2.03, 6.44], "O60": [6.35, 1.1, 2.1], "O61": [1.81, 3.12, 5.86], "O62": [5.87, 7.3, 4.13], "O63": [1.31, 10.11, 11.64], "O64": [4.62, 10.08, 0.23], "O65": [5.01, 9.78, 9.32], "O66": [8.85, 0.82, 4.29], "O67": [3.64, 12.62, 5.73], "O69": [11.34, 10.42, 8.74], "O70": [3.22, 11.83, 10.57], "O71": [0.66, 5.21, 0.55], "O72": [6.08, 7.02, 1.24], "O73": [3.59, 6.72, 10.03], "O74": [2.53, 9.58, 6.09], "O77": [4.78, 2.72, 4.33], "O78": [1.13, 4.03, 8.8], "O79": [11.36, 2.04, 8.03], "O80": [6.46, 4.37, 2.73], "O81": [6.7, 11.5, 4.55], "O82": [7.89, 12.99, 10.48], "O83": [10.2, 3.76, 11.24], "O84": [0.64, 11.41, 2.13], "O86": [12.37, 8.86, 5.96], "O87": [11.52, 3.09, 2.03], "O88": [7.73, 10.06, 10.3], "O89": [8.75, 4.09, 4.95], "O90": [7.43, 9.4, 2.23], "O91": [10.26, 12.3, 1.71], "O92": [10.09, 9.13, -0.57], "O94": [0.61, 7.11, 8.27], "O98": [5.55, 12.62, 8.31], "O99": [9.36, 12.41, 7.67], "O100": [3.27, 7.5, 0.68], "O103": [11.54, 6.18, 10.54], "Ru105": [1.25, 8.63, 7.22]}}, {"charge": "−1", "unpaired_electrons": 2, "carriers": "on or beside the defect", "lowest_of_the_charges_tried_at_fermi_levels": "above 3.26 eV", "formation_energy_in_r2scan_ev": 8.93, "correction_included_in_hse06_ev": 0.15, "bonds_of_the_added_Ru": "O at 1.98, O at 2.00, O at 2.05, O at 2.06 Å", "atoms_with_most_spin": [{"atom": "Ru105", "spin": 1.64}, {"atom": "O86", "spin": 0.16, "from_the_added_atom_angstrom": 2.0, "bonds": "Ru at 1.98, La at 2.39, La at 2.62, La at 2.80 Å"}, {"atom": "O58", "spin": 0.1, "from_the_added_atom_angstrom": 2.0, "bonds": "Ru at 2.00, La at 2.41, La at 2.41, La at 2.54 Å"}], "other_minima": [{"uncorrected_energy_over_this_in_hse06_ev": 0.4, "unpaired_electrons": 2}, {"uncorrected_energy_over_this_in_hse06_ev": 0.72, "unpaired_electrons": 4}], "unpaired_electrons_tried_in_either_method": [0, 2, 4], "starts": {"HSE06": 3, "r²SCAN": 19}, "largest_force_ev_per_angstrom": 0.015, "relaxed_positions_of_atoms_that_moved_over_0.15_angstrom": {"La1": [4.11, 7.93, 5.72], "La2": [9.58, 11.52, 9.99], "La5": [1.47, 9.96, 3.97], "La7": [3.38, 9.06, 10.79], "La8": [11.01, 8.15, 9.5], "La9": [2.59, 11.67, 0.76], "La11": [0.62, 1.17, 6.21], "La12": [2.72, 2.01, 9.87], "La14": [5.81, 11.6, 10.63], "La17": [8.64, 5.77, 6.77], "La20": [10.77, 5.24, 0.62], "La21": [4.8, 8.76, 2.15], "La22": [4.68, 5.55, 8.35], "La23": [11.08, 4.48, 4.26], "La25": [1.09, 5.36, 6.43], "La27": [1.5, 5.62, 10.36], "La28": [0.88, 11.28, 9.61], "La29": [7.15, 2.54, 4.06], "La30": [7.97, 8.62, 12.15], "La31": [7.78, 6.24, 2.77], "La32": [10.65, 10.71, 6.48], "La36": [11.23, 4.12, 8.99], "La37": [3.92, 2.36, 6.39], "La39": [7.21, 11.97, 6.8], "La40": [11.14, 1.87, 12.18], "La41": [4.52, 5.02, 3.81], "O42": [3.03, 7.85, 3.66], "O44": [1.07, 1.63, 11.68], "O45": [8.85, 6.45, 12.48], "O46": [6.43, 6.54, 7.39], "O47": [11.09, 5.14, 6.75], "O48": [0.03, 11.52, 5.16], "O49": [9.09, 7.02, 8.81], "O50": [10.22, 6.09, 2.74], "O54": [3.01, 3.91, 11.42], "O55": [3.63, 5.57, 6.23], "O58": [2.16, 9.43, 8.74], "O59": [6.85, 2.03, 6.44], "O60": [6.34, 1.11, 2.11], "O61": [1.76, 3.15, 5.9], "O62": [5.85, 7.29, 4.14], "O63": [1.32, 10.08, 11.64], "O64": [4.64, 10.09, 0.23], "O66": [8.83, 0.84, 4.26], "O67": [3.63, 12.68, 5.74], "O69": [11.34, 10.44, 8.74], "O70": [3.23, 11.82, 10.57], "O71": [0.66, 5.2, 0.55], "O72": [6.09, 7.03, 1.25], "O73": [3.63, 6.69, 10.06], "O74": [2.54, 9.71, 6.03], "O76": [1.77, 0.5, 8.07], "O77": [4.78, 2.76, 4.33], "O78": [1.15, 3.95, 8.89], "O79": [11.33, 2.06, 8.01], "O80": [6.48, 4.38, 2.72], "O81": [6.68, 11.5, 4.56], "O82": [7.9, 12.99, 10.45], "O83": [10.21, 3.72, 11.23], "O84": [0.63, 11.43, 2.11], "O86": [12.37, 8.82, 5.92], "O87": [11.52, 3.09, 2.03], "O88": [7.74, 10.07, 10.31], "O89": [8.76, 4.1, 4.95], "O90": [7.44, 9.39, 2.23], "O91": [10.25, 12.29, 1.69], "O92": [10.11, 9.13, -0.57], "O93": [3.29, 4.75, 2.01], "O94": [0.61, 7.0, 8.36], "O97": [11.5, 12.27, 11.17], "O98": [5.55, 12.62, 8.31], "O99": [9.36, 12.4, 7.65], "O100": [3.29, 7.5, 0.69], "O103": [11.53, 6.15, 10.57], "Ru105": [1.29, 8.54, 7.18]}}]}